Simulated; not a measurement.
{"formula": "Cs2KEuF6", "space_group": "Fm-3m", "property": "electric field gradients and quadrupole couplings", "method": {"name": "r²SCAN", "program": "dft", "known_error": "In our tests on 74 crystals, none a known magnet or with a U, 83 quadrupole couplings lay typically 10% from the measured ones, but small ones can be far off, and in four salts with nearly degenerate d orbitals Fe's Mössbauer splittings were mostly 1.6 to 3 times too large."}, "notes": ["The gradients are for atoms at rest. Vzz is the tensor's principal value of largest size. A coupling is the size of eQVzz/h, for the isotope's tabulated quadrupole moment Q (Stone, IAEA, INDC(NDS)-0833, 2021).", "Spin–orbit coupling is left out, which can move the gradients at and beside Eu. In our tests it moved some heavy elements' by next to nothing, and Bi's in Bi₂Se₃ by over half.", "The gradients are those of the magnetic state, whose order, uneven filling of the orbitals or slight distortion can give a site a gradient or an asymmetry that the structure's symmetry forbids. Where it makes a site's atoms differ, the largest is given. An NQR line leaves out the hyperfine field of that order, which would split it.", "The remaining notes are on the crystal's structure and ground state.", "r²SCAN puts Eu's filled 4f levels too high, which narrows the gap of a compound of divalent Eu or closes it, and its volume can be 5% too small. It also binds trivalent Eu too weakly, by about 0.6 eV for each Eu atom beyond its usual error, in our test against measurement.", "Beside the open 4f shell of trivalent Ce, Eu or Yb, the gap in r²SCAN usually opens at the 4f levels, and was 4 to 8 times too narrow in our tests on five oxides.", "r²SCAN can choose the wrong magnetic order, or give one to a crystal that really has none."], "caution": "The crystal's structure or ground state is in some doubt; see the notes after the results.", "structure": {"cell": {"a": 9.531}, "sites": [["Cs", "8c", 0.25, 0.25, 0.25], ["K", "4a", 0, 0, 0], ["Eu", "4b", 0.5, 0.5, 0.5], ["F", "24e", 0.2672, 0, 0]], "relaxed_in": "r²SCAN", "starting_structure": "a calculated one from the Alexandria database"}, "values": {"sites": {"Cs": {"Vzz_1e21_V_per_m2": 0.082, "asymmetry": 0.0, "isotope": "133Cs", "quadrupole_coupling_size_MHz": 0.0068, "highest_NQR_line_MHz": 0.0015}, "K": {"Vzz_1e21_V_per_m2": -0.29, "asymmetry": 0.0, "isotope": "39K", "quadrupole_coupling_size_MHz": 0.424, "highest_NQR_line_MHz": 0.212}, "Eu": {"Vzz_1e21_V_per_m2": null}, "F": {"Vzz_1e21_V_per_m2": 0.46, "asymmetry": 0.37, "Vzz_axis": "at 52° to its shortest bond (to Eu)"}}}, "ground_state": {"method": "r²SCAN", "program": "dft", "energy_above_hull_meV_per_atom": 0, "magnetic_order": "ferromagnetic", "kind_of_order_is_decided_in_this_method": false}, "notes_on_the_results": {"notes": ["In 10²¹ V/m², Vzz comes out as +3.29 (asymmetry 0.00) at Eu. That isn't given as a value, since the f shell isn't half full, and this calculation can't be relied on for which of its orbitals are filled.", "By Löwdin's projections, F's p orbital along the axis of Vzz holds 1.87 electrons, and the two across it 1.88 each on average. These counts move charge from anions to cations, so they compare only between sites with like neighbours, and to about 0.03 electron. In our tests an imbalance of under 0.2 electron followed the gradient poorly.", "The remaining notes are on the crystal's structure and ground state.", "Its Eu has a moment of about 6 μB, which marks it as trivalent, or nearly so. The real trivalent ion has no moment in its ground state, since its orbital moment, which is left out here, cancels its spin. r²SCAN also puts its one empty majority-spin 4f level at or just above the Fermi level, which closes any real gap or makes it far too narrow.", "The magnetic order is undecided, since the lowest states are too close to rank with confidence.", "A distortion to a lower symmetry strains the crystal by up to 0.3% and shifts atoms by up to 0.05 Å, which is averaged out in the structure that is given."]}, "run_times": {"this_property": ["r²SCAN single point with electric field gradients (10 atoms, 6×6×6 k-mesh, spin-polarised): 80 s on 4 vCPUs (Intel Xeon).", "r²SCAN single point (10 atoms, 6×6×6 k-mesh, spin-polarised): 93 s on 4 vCPUs (Intel Xeon).", "Together these used 12 vCPU-minutes."]}}